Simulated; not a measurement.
{"material": "amorphous Ta₅₀Bi₂₆Nb₂₄ oxide", "nominal_atomic_percent": {"Bi": 8.02, "Nb": 7.41, "O": 69.14, "Ta": 15.43}, "how_its_cells_were_made": "The learned potential PET-MAD-S 1.6 cooled 6 melts of about 99 atoms (starting temperature 4200 to 4400 K) at 93 to 98 K/ps, with its pressure corrected to DFT's, to 45% of their starting temperature, and then to 300 K in a few ps. VASP, in r²SCAN+rVV10 without spin, then relaxed each glass's atoms and volume at 0 K. Springs kept the hot anions from pairing. So fast a quench leaves more disorder than a real glass has, and the composition may really crystallise or unmix.", "cell": "Number 5 of 6. One cell's values scatter about the glass's.", "atoms_in_the_cell": {"Bi": 8, "Nb": 8, "O": 72, "Ta": 16}, "structure": {"method": "A learned potential's quench, last relaxed in r²SCAN+rVV10 by our DFT code.", "cubic_cell_side_angstrom": 11.502, "positions_angstrom": {"Bi": [[6.55, 4.03, 0.31], [8.54, 8.6, 10.54], [1.8, 3.41, 11.29], [4.17, 0.69, 6.33], [7.7, 2.09, 4.74], [10.46, 0.31, 4.57], [4.25, 4.61, 6.23], [10.71, 2.49, 8.1]], "Nb": [[6.49, 2.44, 8.17], [1.33, 6.75, 1.56], [7.87, 0.9, 11.16], [10.69, 5.1, 3.93], [4.53, 8.68, 7.06], [1.69, 0.15, 9.23], [7.97, 10.16, 2.82], [7.58, 6.81, 2.2]], "O": [[9.29, 6.58, 3.15], [2.95, 3.94, 4.15], [8.51, 7.01, 8.22], [0.65, 2.19, 6.62], [7.77, 8.48, 4.04], [4.19, 8.58, 2.61], [9.65, 1.19, 11.35], [9.75, 3.9, 2.79], [7.44, 2.25, 9.85], [2.01, 5.27, 6.84], [2.65, 9.04, 8.07], [9.97, 9.86, 0.02], [2.51, 0.29, 7.59], [5.41, 3.25, 4.75], [3.19, 6.42, 1.13], [7.91, 5.33, 1.18], [6.72, 1.48, 6.56], [0.42, 4.06, 4.81], [5.19, 3.69, 8.08], [9.88, 1.24, 2.67], [5.3, 9.78, 0.28], [8.01, 8.55, 1.48], [2.05, 8.6, 0.41], [7.32, 10.89, 10.14], [6.46, 6.29, 3.58], [0.89, 9.94, 10.17], [1.7, 6.99, 9.34], [7.59, 11.3, 1.35], [0.25, 2.67, 1.0], [3.2, 2.74, 6.51], [9.55, 9.48, 8.81], [0.7, 5.62, 11.46], [8.77, 7.23, 5.87], [0.44, 3.7, 9.63], [5.27, 9.69, 8.55], [0.52, 5.41, 2.56], [11.38, 8.04, 1.41], [2.85, 2.12, 2.04], [10.04, 4.97, 8.42], [3.55, 11.16, 1.77], [11.42, 7.46, 7.5], [9.71, 4.07, 11.31], [11.45, 0.63, 8.85], [1.91, 7.64, 3.17], [4.73, 7.65, 5.1], [2.17, 7.95, 5.72], [10.06, 9.36, 5.87], [0.81, 1.48, 3.91], [6.44, 8.6, 6.66], [7.87, 3.7, 7.59], [5.64, 0.84, 11.49], [6.75, 5.76, 6.34], [9.94, 6.94, 10.57], [5.15, 3.97, 1.89], [0.74, 11.17, 1.58], [6.1, 10.19, 3.06], [2.18, 1.52, 10.31], [3.19, 1.3, 4.4], [11.22, 6.93, 4.64], [9.47, 4.81, 5.54], [3.97, 9.95, 5.74], [9.54, 1.8, 5.75], [7.79, 2.49, 1.05], [5.47, 1.34, 2.82], [5.95, 6.94, 0.91], [4.13, 7.89, 10.42], [8.17, 11.46, 4.23], [3.95, 6.96, 7.54], [3.35, 10.59, 10.11], [9.9, 9.64, 3.18], [5.28, 0.93, 8.82], [2.17, 10.34, 3.83]], "Ta": [[2.48, 8.6, 9.93], [10.68, 5.24, 10.31], [4.34, 2.92, 3.2], [8.61, 5.37, 7.1], [4.41, 7.89, 0.85], [9.82, 8.12, 4.37], [9.76, 8.28, 7.45], [0.23, 9.68, 0.52], [6.64, 7.31, 5.27], [1.85, 7.0, 7.35], [9.93, 2.58, 1.37], [2.1, 0.48, 2.73], [5.39, 11.32, 1.66], [5.24, 10.91, 9.98], [3.07, 8.72, 4.2], [1.72, 2.71, 5.18]]}}, "density": {"method": "The volume that VASP's r²SCAN+rVV10 gave after the learned potential's quench.", "known_error": "It was 4% from the measured density (root mean square) in 45 oxide glasses and dense films.", "g_per_cm3": 7.05}, "thermal_conductivity": {"method": "Calculated by the harmonic theory of Allen and Feldman, in r²SCAN+rVV10 without spin, by our plane-wave PAW DFT code. That relaxed the cell's atoms again at its volume, to 0.003 eV/Å, and found its force constants by perturbation theory, at 500 eV and Γ. They were interpolated to 4×4×4 wavevectors, with the long-ranged forces of the Born charges. A mode's diffusivity sums its couplings to the others by the heat flux, and we gave that sum's delta function a Gaussian's standard deviation of 1 meV, which is four spacings of the lower half of the modes. The modes have Bose–Einstein statistics, and the structure is frozen at every temperature. Anharmonicity, the long free paths of sound waves, any electrons' heat and a film's interfaces are left out.", "known_error": "It usually reads low, and it failed its check on films. For about 55 bulk oxide glasses at room temperature, it gave a median 0.8 of the measured value, and 0.65 to 1.1 for eight in ten. About a quarter of those were measured as diffusivities, which we multiplied by our own heat capacities. For 19 oxide and nitride films the median was 0.8 too, but that range was 0.5 to 1.6, and it predicted the changes between one laboratory's films no better than assuming none. In–Zn and In–Ga–Zn oxides read 0.45 to 0.75, and no oxide of Hf or Zr could be checked. Other temperatures are nearly unchecked, and the cold values can be much lower still, as Si₃N₄'s was at 100 K.", "at_300_k_w_per_m_k": 0.607, "along_x_y_and_z_at_300_k_w_per_m_k": [0.579, 0.586, 0.655], "by_temperature_w_per_m_k": {"100 K": 0.307, "150 K": 0.417, "200 K": 0.499, "250 K": 0.561, "300 K": 0.607, "400 K": 0.668, "500 K": 0.703, "600 K": 0.725}}, "dielectric_response": {"method": "Perturbation theory in r²SCAN+rVV10 by our DFT code, on a shifted 2×2×2 mesh, with the ions' part from the harmonic modes at Γ. One soft mode can dominate that part in a cell.", "known_error": "These weren't themselves checked against measurements. In 356 oxide cells both constants were a median 2% above those of a method in VASP, whose static constant erred by about 25% against measured oxides. That one was 1.6 to 1.8 times too high for five of nine films with much La or Zr, and only 0.4 to 0.6 of the four highest measured constants, those of Nb₂O₅, SrTa₂O₆, LaLuO₃ and a bismuth borate.", "electronic_dielectric_constant": 4.55, "static_dielectric_constant": 26.1, "mean_born_charges_e": {"Bi": 4.35, "Nb": 6.32, "O": -2.53, "Ta": 6.06}}, "run_times": ["r²SCAN+rVV10 relaxation, perturbation theory with a field and Allen–Feldman sums in our DFT code (104 atoms): 773 s on 16 vCPUs (AMD EPYC)."]}